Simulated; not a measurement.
{"formula": "Na2ZnGe", "space_group": "Cmcm", "property": "electric field gradients and quadrupole couplings", "method": {"name": "r²SCAN", "program": "dft", "known_error": "In our tests on 74 crystals, 83 quadrupole couplings of various elements lay typically 10% from the measured ones, and within 25% four times in five, though small ones can be far off."}, "notes": ["The gradients are for atoms at rest. Vzz is the tensor's principal value of largest size. A coupling is the size of eQVzz/h, for the isotope's tabulated quadrupole moment Q (Stone, IAEA, INDC(NDS)-0833, 2021)."], "caution": "Some of these results are doubtful; see the notes after them.", "structure": {"cell": {"a": 9.146, "b": 7.387, "c": 5.43}, "sites": [["Na", "8g", 0.1743, 0.3579, 0.25], ["Zn", "4a", 0, 0, 0], ["Ge", "4c", 0, 0.7316, 0.25]], "relaxed_in": "r²SCAN", "starting_structure": "a measured one from the Crystallography Open Database"}, "values": {"sites": {"Na": {"Vzz_1e21_V_per_m2": -0.53, "asymmetry": 0.75, "Vzz_axis": "towards a neighbouring Ge", "isotope": "23Na", "quadrupole_coupling_size_MHz": 1.34, "highest_NQR_line_MHz": 0.728}, "Zn": {"Vzz_1e21_V_per_m2": -13.3, "asymmetry": 0.03, "isotope": "67Zn", "quadrupole_coupling_size_MHz": 39.2, "highest_NQR_line_MHz": 11.8}, "Ge": {"Vzz_1e21_V_per_m2": -1.09, "asymmetry": 0.02, "isotope": "73Ge", "quadrupole_coupling_size_MHz": 5.17, "highest_NQR_line_MHz": 0.861}}}, "ground_state": {"method": "r²SCAN", "program": "dft", "energy_above_hull_meV_per_atom": 0, "magnetic_order": "none"}, "notes_on_the_results": {"notes": ["At Zn and Ge, a coarser mesh of k-points may change the gradient by up to a quarter, or by 0.04 × 10²¹ V/m² where it is small.", "The remaining notes are on the crystal's structure and ground state.", "Learned potentials relaxed some other structures of this formula and put them higher, and DFT didn't calculate them, so one may still be lower."]}, "run_times": {"this_property": ["r²SCAN single point with electric field gradients, 2 runs (8 atoms): 8 s (972 k-points) and 16 s (2,112 k-points) on 16 vCPUs (AMD EPYC)."]}}